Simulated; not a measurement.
{"formula": "C15H14F2N2Si", "space_group": "P-1", "property": "electric field gradients and quadrupole couplings", "method": {"name": "r²SCAN+rVV10", "program": "dft", "known_error": "In our tests on 74 crystals, 83 quadrupole couplings of various elements lay typically 10% from the measured ones, and within 25% four times in five, though small ones can be far off."}, "notes": ["The gradients are for atoms at rest. Vzz is the tensor's principal value of largest size. A coupling is the size of eQVzz/h, for the isotope's tabulated quadrupole moment Q (Stone, IAEA, INDC(NDS)-0833, 2021). A site's number counts its element's sites in the structure's order.", "Our tests had no ²H, and no ¹⁴N in a molecule. Where water or a CH₃, NH₃ or NH₄ group turns, a measured coupling is an average, and can be far smaller."], "caution": "Some of these results are doubtful; see the notes after them.", "structure": {"cell": {"a": 7.034, "b": 9.514, "c": 10.282, "alpha": 75, "beta": 87.83, "gamma": 75.61}, "sites": [["N", "2i", 0.2105, 0.1278, 0.4514], ["N", "2i", 0.2622, 0.9868, 0.4942], ["H", "2i", 0.0889, 0.0654, 0.9066], ["H", "2i", 0.0988, 0.4125, 0.3286], ["H", "2i", 0.118, 0.528, 0.0879], ["H", "2i", 0.1789, 0.7924, 1.0134], ["H", "2i", 0.2533, 0.367, 0.9318], ["H", "2i", 0.3123, 0.6125, 0.8772], ["H", "2i", 0.2808, 0.4864, 0.6984], ["H", "2i", 0.3053, 0.4108, 0.4791], ["H", "2i", 0.3489, 0.7078, 0.6294], ["H", "2i", 0.3164, 0.7388, 0.2717], ["H", "2i", 0.3566, 0.9768, 0.2655], ["H", "2i", 0.3748, 0.0943, 0.0215], ["H", "2i", 0.4059, 0.5927, 0.1799], ["H", "2i", 0.4644, 0.237, 0.5576], ["Si", "2i", 0.1205, 0.2456, 0.6195], ["C", "2i", 0.1442, 0.9876, 0.8454], ["C", "2i", 0.1644, 0.0428, 0.708], ["C", "2i", 0.1613, 0.3428, 0.2622], ["C", "2i", 0.172, 0.4075, 0.1257], ["C", "2i", 0.1958, 0.8333, 0.9059], ["C", "2i", 0.227, 0.1873, 0.3125], ["C", "2i", 0.2388, 0.9378, 0.6332], ["C", "2i", 0.2472, 0.3182, 0.039], ["C", "2i", 0.2704, 0.732, 0.8294], ["C", "2i", 0.2921, 0.7838, 0.6919], ["C", "2i", 0.3049, 0.0969, 0.2254], ["C", "2i", 0.3146, 0.1631, 0.0897], ["C", "2i", 0.3405, 0.3251, 0.5752], ["C", "2i", 0.3942, 0.394, 0.6785], ["C", "2i", 0.435, 0.649, 0.2535], ["F", "2i", 0.0367, 0.3151, 0.747], ["F", "2i", 0.0728, 0.672, 0.4761]], "relaxed_in": "r²SCAN+rVV10", "starting_structure": "a measured one from the Crystallography Open Database"}, "values": {"sites": {"N1": {"Vzz_1e21_V_per_m2": -7.98, "asymmetry": 0.21, "Vzz_axis": "at 62° to its shortest bond (to N)", "isotope": "14N", "quadrupole_coupling_size_MHz": 3.94, "highest_NQR_line_MHz": 3.16}, "N2": {"Vzz_1e21_V_per_m2": -11.1, "asymmetry": 0.35, "Vzz_axis": "at 62° to its shortest bond (to N)", "isotope": "14N", "quadrupole_coupling_size_MHz": 5.47, "highest_NQR_line_MHz": 4.58}, "H1": {"Vzz_1e21_V_per_m2": 2.86, "asymmetry": 0.04, "isotope": "2H", "quadrupole_coupling_size_MHz": 0.198, "highest_NQR_line_MHz": 0.151}, "H2": {"Vzz_1e21_V_per_m2": 2.89, "asymmetry": 0.05, "isotope": "2H", "quadrupole_coupling_size_MHz": 0.2, "highest_NQR_line_MHz": 0.152}, "H3": {"Vzz_1e21_V_per_m2": 2.88, "asymmetry": 0.04, "isotope": "2H", "quadrupole_coupling_size_MHz": 0.199, "highest_NQR_line_MHz": 0.151}, "H4": {"Vzz_1e21_V_per_m2": 2.85, "asymmetry": 0.07, "isotope": "2H", "quadrupole_coupling_size_MHz": 0.197, "highest_NQR_line_MHz": 0.151}, "H5": {"Vzz_1e21_V_per_m2": 2.85, "asymmetry": 0.05, "isotope": "2H", "quadrupole_coupling_size_MHz": 0.197, "highest_NQR_line_MHz": 0.151}, "H6": {"Vzz_1e21_V_per_m2": 2.89, "asymmetry": 0.06, "isotope": "2H", "quadrupole_coupling_size_MHz": 0.2, "highest_NQR_line_MHz": 0.153}, "H7": {"Vzz_1e21_V_per_m2": 2.83, "asymmetry": 0.05, "isotope": "2H", "quadrupole_coupling_size_MHz": 0.196, "highest_NQR_line_MHz": 0.149}, "H8": {"Vzz_1e21_V_per_m2": 2.73, "asymmetry": 0.04, "isotope": "2H", "quadrupole_coupling_size_MHz": 0.188, "highest_NQR_line_MHz": 0.143}, "H9": {"Vzz_1e21_V_per_m2": 2.85, "asymmetry": 0.06, "isotope": "2H", "quadrupole_coupling_size_MHz": 0.197, "highest_NQR_line_MHz": 0.151}, "H10": {"Vzz_1e21_V_per_m2": 2.93, "asymmetry": 0.06, "isotope": "2H", "quadrupole_coupling_size_MHz": 0.203, "highest_NQR_line_MHz": 0.155}, "H11": {"Vzz_1e21_V_per_m2": 2.9, "asymmetry": 0.04, "isotope": "2H", "quadrupole_coupling_size_MHz": 0.2, "highest_NQR_line_MHz": 0.152}, "H12": {"Vzz_1e21_V_per_m2": 2.9, "asymmetry": 0.05, "isotope": "2H", "quadrupole_coupling_size_MHz": 0.2, "highest_NQR_line_MHz": 0.153}, "H13": {"Vzz_1e21_V_per_m2": 2.95, "asymmetry": 0.07, "isotope": "2H", "quadrupole_coupling_size_MHz": 0.204, "highest_NQR_line_MHz": 0.156}, "H14": {"Vzz_1e21_V_per_m2": 2.7, "asymmetry": 0.05, "isotope": "2H", "quadrupole_coupling_size_MHz": 0.187, "highest_NQR_line_MHz": 0.142}, "Si": {"Vzz_1e21_V_per_m2": -5.98, "asymmetry": 0.93}, "C1": {"Vzz_1e21_V_per_m2": 3.35, "asymmetry": 0.02}, "C2": {"Vzz_1e21_V_per_m2": 3.32, "asymmetry": 0.41}, "C3": {"Vzz_1e21_V_per_m2": 3.33, "asymmetry": 0.18}, "C4": {"Vzz_1e21_V_per_m2": 3.02, "asymmetry": 0.07}, "C5": {"Vzz_1e21_V_per_m2": 3.3, "asymmetry": 0.1}, "C6": {"Vzz_1e21_V_per_m2": -2.67, "asymmetry": 0.19}, "C7": {"Vzz_1e21_V_per_m2": -2.64, "asymmetry": 0.57}, "C8": {"Vzz_1e21_V_per_m2": 3.48, "asymmetry": 0.04}, "C9": {"Vzz_1e21_V_per_m2": 3.11, "asymmetry": 0.13}, "C10": {"Vzz_1e21_V_per_m2": 3.41, "asymmetry": 0.11}, "C11": {"Vzz_1e21_V_per_m2": 3.07, "asymmetry": 0.21}, "C12": {"Vzz_1e21_V_per_m2": 3.02, "asymmetry": 0.12}, "C13": {"Vzz_1e21_V_per_m2": -0.8, "asymmetry": 0.72}, "C14": {"Vzz_1e21_V_per_m2": 3.16, "asymmetry": 0.54}, "C15": {"Vzz_1e21_V_per_m2": 2.23, "asymmetry": 0.54}, "F1": {"Vzz_1e21_V_per_m2": 10.2, "asymmetry": 0.05}, "F2": {"Vzz_1e21_V_per_m2": 11.4, "asymmetry": 0.37}}}, "ground_state": {"method": "r²SCAN+rVV10", "program": "dft", "energy_above_hull_meV_per_atom": 262, "magnetic_order": "none"}, "notes_on_the_results": {"notes": ["By Löwdin's projections, N1's p orbital along the axis of Vzz holds 1.47 electrons, and the two across it 1.11 each on average; N2's p orbital along the axis of Vzz holds 1.56 electrons, and the two across it 1.05 each on average. These counts move charge from anions to cations, so they compare only between sites with like neighbours, and to about 0.03 electron. In our tests such counts followed large changes of a gradient, but not always those of about 10%.", "Where the asymmetry is near 1, Vzz's sign and axis say little.", "The remaining notes are on the crystal's structure and ground state.", "Its volume ends 6% smaller than in the measured structure from which it began. The calculation leaves out thermal and zero-point expansion.", "In our tests on crystals of molecules, so narrow a gap in r²SCAN+rVV10 was typically 25 to 40% narrower than HSE06's, which may itself be too narrow."]}, "run_times": {"this_property": ["r²SCAN+rVV10 single point with electric field gradients (68 atoms, 72 k-points): 48 s on 16 vCPUs (Intel Xeon).", "r²SCAN+rVV10 single point (68 atoms, 72 k-points): 68 s on 16 vCPUs (Intel Xeon).", "Together these used 31 vCPU-minutes."]}}